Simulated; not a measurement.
{"formula": "Mg2CuSi2", "space_group": "C2/m", "property": "plasma frequency and Fermi velocity", "method": {"name": "r²SCAN", "program": "The DFT code and BoltzTraP2 26.3.1", "known_error": "In our tests on 28 metals, its plasma frequencies missed the measured ones by 13% in the median and were mostly too high, most of all in the magnets Fe and FeSn, at 1.7 and 2.6 times the measured."}, "notes": ["BoltzTraP2 interpolated the bands from 913 irreducible k-points. The sums over the Fermi surface are at 300 K, without spin–orbit coupling. The plasma frequency is Drude's, unscreened. All electrons are taken to have one mean free path λ, which isn't calculated. Correlations that make electrons heavier are left out."], "structure": {"cell": {"a": 9.645, "b": 4.043, "c": 9.57, "beta": 117.76}, "sites": [["Mg", "4i", 0.0051, 0, 0.3257], ["Mg", "4i", 0.1912, 0, 0.1078], ["Cu", "4i", 0.2754, 0, 0.6465], ["Si", "4i", 0.3631, 0, 0.4371], ["Si", "4i", 0.482, 0, 0.115]], "relaxed_in": "r²SCAN", "starting_structure": "a calculated one from the Alexandria database"}, "values": {"plasma_frequency_eV": 4.56, "rms_fermi_velocity_1e5_m_per_s": 7.46, "resistivity_times_mean_free_path_1e-16_ohm_m2": 18.7, "lowest_plasma_frequency_eV": 3.48, "highest_plasma_frequency_eV": 5.43, "resistivity_times_mean_free_path_along_best_axis_1e-16_ohm_m2": 13.9, "resistivity_times_mean_free_path_along_worst_axis_1e-16_ohm_m2": 29.6}, "ground_state": {"method": "r²SCAN", "program": "dft", "energy_above_hull_meV_per_atom": 57, "magnetic_order": "none"}, "notes_on_the_results": {"notes": ["The plasma frequency is 5.43 eV along b, 4.56 at 11° from a and 3.48 at 11° from the normal to the ab plane, with a root mean square of 4.56. On their own k-mesh, these sums have 0.24 states per eV and atom at the Fermi level.", "The resistivity times λ is 13.9 × 10⁻¹⁶ Ω m² along b, 18.3 at 8° from a and 29.6 at 8° from the normal to the ab plane, with a harmonic mean of 18.7."]}, "run_times": {"this_property": ["r²SCAN single point with band energies, 5 runs (10 atoms, 288 k-points): from 9 s (bands at 134 k-points) to 15 s (bands at 913 k-points) on 16 vCPUs (AMD EPYC), summing to 60 s.", "BoltzTraP2, band interpolation and Boltzmann transport, 3 runs (10 atoms, 5 bands): from 7 s (134 irreducible k-points) to 13 s (913 irreducible k-points) on 4 vCPUs (AMD EPYC), summing to 28 s.", "Together these used 18 vCPU-minutes."]}}